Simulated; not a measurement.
{"formula": "ErPO4", "space_group": "I4_1/amd", "property": "electronic permittivity and Born charges", "method": {"name": "HSE06 perturbation theory, with the ions held, on the structure from r²SCAN", "program": "our DFT code", "known_error": "In our tests of HSE06 on 19 crystals without moments, the electronic permittivity was typically 2% from the measured one, and at worst 35% too low, but no tested crystal had 4f in the core."}, "notes": ["The indices and the reflectance, at normal incidence, hold well below the gap and above the vibrations, and the polarisability is by Clausius and Mossotti's relation. A single permittivity is a mean over directions, and the single index and the reflectance follow from the mean electronic permittivity. The principal indices are listed lowest first, and the birefringence is their spread.", "Tensors have x along a and y in the plane of a and b, and a Born tensor is that of the atom at its site's listed position, with a row for each direction of the field.", "The structure's stability wasn't tested in HSE06.", "The remaining notes are on the crystal's structure and ground state.", "Er is calculated as trivalent, with its 4f electrons held in the core, so their moment and levels are left out. Its PAW file is pslibrary's, regenerated with an added f projector that was set by agreement with VASP.", "The gap in r²SCAN is usually too narrow, but the 4f levels that are left out, above all Pr's and Tb's, can really lie inside a wide gap, and make the real one narrower still."], "caution": "The crystal's structure or ground state is in some doubt; see the notes after the results.", "values": {"electronic_permittivity": 3.03, "refractive_index": 1.74, "principal_refractive_indices": [1.709, 1.709, 1.801], "birefringence": 0.092, "reflectance_below_the_gap": 0.073, "electronic_polarisability_Å3_per_formula_unit": 6.71, "electronic_permittivity_tensor": [[2.92, 0, 0], [0, 2.92, 0], [0, 0, 3.24]], "born_charges_e": [{"site": "Er", "mean": 3.9, "tensor": [[3.78, 0, 0], [0, 3.78, 0], [0, 0, 4.14]]}, {"site": "P", "mean": 3.71, "tensor": [[3.4, 0, 0], [0, 3.4, 0], [0, 0, 4.34]]}, {"site": "O", "mean": -1.9, "tensor": [[-1.05, 0, 0], [0, -2.54, -0.53], [0, -0.48, -2.12]]}]}, "measured": ["Measured: refractive index 1.676 (at 589 nm, in the basal plane)."], "structure": {"origin_choice": 2, "cell": {"a": 6.835, "c": 5.971}, "sites": [["Er", "4a", 0, 0.75, 0.125], ["P", "4b", 0, 0.25, 0.375], ["O", "16h", 0, 0.0741, 0.2138]], "relaxed_in": "r²SCAN", "starting_structure": "a measured one from the Crystallography Open Database"}, "ground_state": {"method": "r²SCAN", "program": "our DFT code", "energy_above_hull_meV_per_atom": 0, "magnetic_order_without_4f_moments": "none"}, "notes_on_the_results": {"notes": ["The remaining notes are on the crystal's structure and ground state.", "Learned potentials relaxed some other structures of this formula and put them higher, and DFT didn't calculate them, so one may still be lower."]}, "run_times": {"this_property": ["Our DFT code, HSE06 single point (12 atoms, 3×3×3 k-mesh): 14 s on 16 vCPUs (Intel Xeon).", "Our DFT code, HSE06 DFPT permittivity and Born charges with their ground state (12 atoms, 3×3×3 k-mesh, 4×4×4 k-mesh for the field's response in a reduced basis, 8×8×8 k-mesh for the sum of the electric susceptibility, 3×3×3 k-mesh for the exact exchange in that response): 7.3 min on 16 vCPUs (Intel Xeon).", "Together these used 2.0 vCPU-hours."]}}